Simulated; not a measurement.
{"formula": "UNi2B2C", "space_group": "I4/mmm", "property": "orbital make-up of the electronic states", "method": {"name": "r²SCAN, with Löwdin's projections of the states", "program": "our DFT code", "known_error": "In our tests on 61 crystals, our DFT code and VASP agreed within 0.05 eV on a centre and 1 point on a share nine times in ten, but another choice of orbitals often changes a share by 10 to 60% of itself, and typically moves a centre by 0.1 eV, or by 0.3 for an early metal's d and 0.7 for a metal's p."}, "notes": ["Our DFT code projects the states on free atoms' orbitals, made orthogonal by Löwdin's method, and our own script averages over energy, so counts and shares are approximate.", "A shell's centre is the mean energy of the middle 80% of its filled states, over all its element's atoms, and its marks are the means around their 10% and 90% points. Its count includes its share of the bonds, so a formally empty shell has one too.", "Energies are from the Fermi level, and states are counted down to −12 eV, or −17 for U 6d, B 2p and C 2p. A shell may have gaps between its marks, so its centre is a mean and needn't be a level. Weight in a distant band can pull a mark far out, and the centre too.", "In reality the 5f states of U are much changed by spin–orbit coupling and by correlation, which are left out, so their figures are only a rough guide.", "Densities of states are of both spins, and are converged to about 5%, except beside narrow peaks and in dips. Those at the Fermi level are averaged over about 0.1 eV, so beside a steep edge they take in its tail.", "The rest of the states lies in shells that aren't named, such as most elements' outer s, or in no orbital, as between the atoms. Most metals' empty p shells aren't projected on, so their neighbours' counts and shares take in part of that weight.", "The d shell of U is wide enough to take in part of the neighbours' states, so its weight in the filled states and at the Fermi level can be too high.", "The remaining notes are on the crystal's structure and ground state.", "A partly filled 5f shell has several states in r²SCAN, and a calculation can end in one that is up to 0.1 eV per atom above the lowest, with another gap and another ranking of the magnetic orders. In our tests, r²SCAN's volumes for metals with moments on uranium ran from 4% too small to 7% too large.", "DFT can miss strong correlation in the 5f bands of uranium, so the real states at the Fermi level may be quite different.", "r²SCAN can give a metal moments that are too large, or that the real one lacks, and can choose the wrong order."], "caution": "The crystal's structure or ground state is in some doubt; see the notes after the results.", "values": {"filled_shells": {"U 6d": {"electrons_per_atom": 2.6, "centre_eV": -3.95, "lower_mark_eV": -11.2, "upper_mark_eV": -0.5}, "U 5f": {"electrons_per_atom": 2.8, "centre_eV": -0.94, "lower_mark_eV": -3.5, "upper_mark_eV": -0.2}, "Ni 3d": {"electrons_per_atom": 8.7, "centre_eV": -2.59, "lower_mark_eV": -4.6, "upper_mark_eV": -1.3}, "B 2p": {"electrons_per_atom": 2.5, "centre_eV": -4.6, "lower_mark_eV": -8.2, "upper_mark_eV": -1.5}, "C 2p": {"electrons_per_atom": 3.1, "centre_eV": -4.96, "lower_mark_eV": -9.8, "upper_mark_eV": -1.7}}, "states_at_the_fermi_level_per_eV_per_atom": 0.79, "mean_states_per_eV_per_atom_in_ranges_from_the_fermi_level": {"−1.5 to 0 eV": 0.63, "−0.3 to 0 eV": 0.72, "0 to 0.3 eV": 0.67, "0 to 1.5 eV": 0.82}, "shares_at_the_fermi_level_percent": {"Ni 3d": 41, "U 5f": 34, "U 6d": 10, "B 2p": 9, "C 2p": 1, "the rest": 4}, "states_at_the_fermi_level_per_eV_per_atom_of_its_element": {"U 6d": 0.5, "U 5f": 1.62, "Ni 3d": 0.98, "B 2p": 0.22, "C 2p": 0.066}}, "structure": {"cell": {"a": 3.521, "c": 10.411}, "sites": [["U", "2a", 0, 0, 0], ["Ni", "4d", 0, 0.5, 0.25], ["B", "4e", 0, 0, 0.3549], ["C", "2b", 0, 0, 0.5]], "relaxed_in": "r²SCAN", "starting_structure": "a calculated one from the Materials Project"}, "ground_state": {"method": "r²SCAN", "program": "our DFT code", "energy_above_hull_meV_per_atom": 0, "magnetic_order": "antiferromagnetic"}, "notes_on_the_results": {"notes": ["Within 1.5 eV of the Fermi level the density of states, per eV and atom and averaged over about 0.1 eV, is highest (1.12) at the lower end of that range. Within 1.5 eV of the Fermi level it is lowest (0.36) at −1.15 eV.", "The remaining notes are on the crystal's structure and ground state.", "The ground state's moments on uranium are the spins alone, without the orbital moments that spin–orbit coupling brings. The real moments on uranium, and their order, may be quite different, and in many such metals they vanish.", "In its magnetic order, a distortion strains the crystal by up to 0.9%, which is averaged out in the structure that is given."]}, "run_times": {"this_property": ["Our DFT code, r²SCAN single point with density of states (12 atoms, 726 k-points, 4,000-point k-mesh for the density of states, spin-polarised): 1.7 min on 16 vCPUs (AMD EPYC)."]}}